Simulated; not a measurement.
{"formula": "Cu2MnSnSe4", "space_group": "I-42m", "property": "surface energy and band edges", "of": {"face": "(0 0 1)", "termination": "half a plane of Cu, with 2 Se at 1.30 Å beneath it as cut", "pattern": "1 of 2 that end so"}, "method": {"name": "r²SCAN on a slab, with HSE06 for the band edges that are marked so", "program": "dft", "known_error": "Magnets with a gap are untested, and on ten faces of other crystals ionisation energies were on average 0.8 eV too low in r²SCAN and 0.4 eV off in HSE06, and up to 1.7 and 1.1 too low."}, "notes": ["The slab was started in the crystal's magnetic order, and no other was tried at the face.", "The moments are sizes, for each element's outermost atoms, however deep those lie. Each is within a sphere whose radius is about 0.4 of its atom's shortest bond, so a change in that bond at the face changes the value by that alone.", "The cut leaves half of one plane on each side, and a face that ends in a whole plane can have very different values.", "The cut breaks 12.0 Cu–Se (2.42 Å) bonds per nm², for the two new faces together.", "The slab's atoms weren't shaken in DFT, so any distortion that orders the orbitals at the face may have been missed. In our tests with a U on six faces whose ions have a choice of orbitals, shaking lowered two surface energies, by 12 and 23%.", "The slab is bare and stoichiometric. A learned potential (PET-OMat) chose its cut and starting positions, from which r²SCAN relaxed it, with its middle held. A reconstruction may have been missed.", "The values leave out spin–orbit coupling.", "The remaining notes are on the crystal's structure and ground state.", "r²SCAN can choose the wrong magnetic order, or give one to a crystal that really has none."], "caution": "Some of these results are doubtful; see the notes after them.", "values": {"surface_energy_J_per_m2": 0.29, "ionisation_energy_eV": 4.93, "electron_affinity_eV": 4.77, "ionisation_energy_hse06_eV": 5.39, "electron_affinity_hse06_eV": 4.53, "gap_at_face_eV": 0.16, "tensile_surface_stress_averaged_over_directions_N_per_m": 0.1, "outer_atoms_move_out_from_slab_middle_A": {"Cu": -1.25}, "moment_within_spheres_of_topmost_atoms_μB": {"Mn": 4.28}, "their_moment_within_spheres_in_the_crystal_μB": {"Mn": 4.26}}, "structure": {"cell": {"a": 5.764, "c": 11.408}, "sites": [["Cu", "4d", 0, 0.5, 0.25], ["Mn", "2a", 0, 0, 0], ["Sn", "2b", 0, 0, 0.5], ["Se", "8i", 0.2468, 0.2468, 0.1362]], "relaxed_in": "r²SCAN", "starting_structure": "a calculated one from the Materials Project", "slab": {"atoms": 48, "thickness_A": 17.1, "surface_cell": {"a": 5.76, "b": 11.53, "gamma": 90.0}}}, "ground_state": {"method": "r²SCAN", "program": "dft", "energy_above_hull_meV_per_atom": 12, "magnetic_order": "antiferromagnetic"}, "notes_on_the_results": {"notes": ["Relaxing moves Cu atoms by up to 1.2 Å, so the values are of a face that has rearranged, and may no longer end as it was cut.", "Another cut of this face gives 0.29 J/m².", "The remaining notes are on the crystal's structure and ground state.", "The ground state's band edges weren't searched for again with spin–orbit coupling, so its gap with that may be too wide.", "Calculated moments can open a gap as narrow as this crystal's in one that is really a metal, as r²SCAN's do in TaSe₂, though a real gap may also be wider."]}, "run_times": {"this_property": ["The learned potential PET-OMat, first guess at the structure, which DFT may not use (16 atoms): 9 s on 4 vCPUs (AMD EPYC).", "The learned potential PET-OMat, screening and relaxations of candidate slabs, 4 runs (at most 96 atoms): from 65 s (1 face) to 5.4 min (13 faces) on 16 vCPUs, summing to 9.2 min.", "r²SCAN relaxation in a fixed cell, 18 runs (spin-polarised, cell with vacuum): from 52 s (32 atoms, 8 k-points, 4 steps) to 16 min (96 atoms, 14 k-points, 8 steps) on 16 vCPUs (AMD EPYC), summing to 1.7 h.", "r²SCAN relaxation in a fixed cell (96 atoms, 16 k-points, spin-polarised, cell with vacuum, 6 steps): 8.6 min on 32 vCPUs (AMD EPYC).", "r²SCAN single point, 38 runs (spin-polarised): from 22 s (32 atoms, 6 k-points, cell with vacuum) to 28 min (80 atoms, 40 k-points, cell with vacuum) on 16 vCPUs (AMD EPYC), summing to 3.0 h.", "r²SCAN single point, 3 runs (96 atoms, spin-polarised, cell with vacuum): from 8.7 min to 17 min (both of those: 30 k-points) on 32 vCPUs, summing to 37 min.", "r²SCAN single point with band energies, 3 runs (spin-polarised): from 14 s (16 atoms, 64 k-points, bands at 1 k-point) to 3.5 min (48 atoms, 15 k-points, bands at 18 k-points, cell with vacuum) on 16 vCPUs (AMD EPYC), summing to 6.5 min.", "r²SCAN single point with band energies (16 atoms, 25 k-points, bands at 1 k-point, spin-polarised): 19 s on 4 vCPUs (AMD EPYC).", "HSE06 single point with band energies, 3 runs (16 atoms, 25 k-points, spin-polarised): from 58 s (bands at 1 k-point) to 87 s (bands at 5 k-points) on 16 vCPUs (AMD EPYC), summing to 3.4 min.", "PBEsol+U single point, 2 runs (16 atoms, 15 k-points, spin-polarised): 13 to 14 s each on 4 vCPUs (AMD EPYC).", "PBEsol+U search for the lowest filling of the orbitals (16 atoms, 15 k-points, spin-polarised, light settings): 15 s on 4 vCPUs (AMD EPYC).", "HSE06 single point, 6 runs (spin-polarised, cell with vacuum): from 4.3 min (32 atoms, 6 k-points) to 21 min (64 atoms, 4 k-points) on 16 vCPUs (AMD EPYC), summing to 73 min.", "HSE06 single point (48 atoms, 6 k-points, spin-polarised, cell with vacuum): 7.3 min on 32 vCPUs (AMD EPYC).", "Together these used 128 vCPU-hours.", "These runs were for 8 cuts of its faces together."]}}